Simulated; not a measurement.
{"formula": "V5Zn2C3", "space_group": "R-3m", "property": "relaxed structure and formation energy", "method": {"name": "r²SCAN", "program": "dft", "known_error": "On alloys and other crystals with few anions or none in our tests, it missed measured formation enthalpies by 0.05 eV per atom and volumes by 1.5% on average. Its competing phases and elements may have used any of our builds. Put on one zero, their energies agreed within 0.13 meV per atom in nine of ten, but about one magnetic run in fifty ended in another state."}, "notes": ["A learned potential took the relaxation's first steps, and DFT finished it. No distortion of lower symmetry was looked for, except any that an order of spins or orbitals brings, so the crystal may be unstable against one.", "The hull is built from a list of measured and predicted phases of these elements, in the same method. Most of those were relaxed by a learned potential and then loosely by DFT, which in a few left the potential's cell as it was.", "In our tests the cohesive energies of 22 transition metals missed by 0.4 eV per atom on average, and a compound carries its elements' errors in proportion.", "The states at the Fermi level are averaged over about 0.1 eV.", "A label such as V1 counts that element's sites, in the structure's order.", "The formation energy is relative to bcc V, hcp Zn and graphite.", "Our list of phases has no other structure of this formula, so none was compared."], "values": {"formation_energy_eV_per_atom": -0.473, "energy_above_hull_meV_per_atom": 16, "cohesive_energy_eV_per_atom": 5.39, "band_gap_eV": 0.0, "states_at_fermi_level_per_eV_per_atom": 0.48, "unenhanced_sommerfeld_coefficient_mJ_per_K2_per_mol_of_atoms": 1.14, "density_g_per_cm3": 6.21, "volume_Å3_per_atom": 11.27, "magnetic_order": "none", "dimensions_of_bonding": 3, "is_polar": false, "nearest_neighbours_Å": {"V–C": 1.97, "V–Zn": 2.73}, "neighbours": {"V1": "6 C at 2.09 Å and 12 V (6 at 2.82 and 6 at 2.92 Å) [VC₆ octahedron]", "V2": "3 C at 2.00 Å, 3 Zn at 2.73 Å and 9 V (3 at 2.75 and 6 at 2.92 Å)", "V3": "3 C at 1.97 Å, 3 Zn at 2.74 Å and 9 V (3 at 2.82 and 6 at 2.92 Å)", "Zn": "6 V (3 at 2.73 and 3 at 2.74 Å) and 6 Zn at 2.92 Å [anticuboctahedron]", "C1": "6 V at 2.00 Å [CV₆ octahedron, angles 87 to 93°]", "C2": "6 V (3 at 1.97 and 3 at 2.09 Å) [CV₆ octahedron, angles 88 to 96°]"}, "lowest_mixture_of_other_formulas": [{"formula": "V6C5", "space_group": "P3_112", "share_of_atoms": 0.458, "formation_energy_eV_per_atom": -0.662, "structure_is_from": "the Materials Project"}, {"formula": "V2C", "space_group": "Pnma", "share_of_atoms": 0.275, "formation_energy_eV_per_atom": -0.572, "structure_is_by_analogy": true}, {"formula": "VZn3", "space_group": "Pm-3m", "share_of_atoms": 0.267, "formation_energy_eV_per_atom": -0.106, "structure_is_from": "the Materials Project"}], "energy_above_that_mixture_meV_per_atom": 16}, "structure": {"cell": {"a": 2.918, "c": 45.854}, "sites": [["V", "3a", 0, 0, 0], ["V", "6c", 0, 0, 0.1903], ["V", "6c", 0, 0, 0.2841], ["Zn", "6c", 0, 0, 0.0963], ["C", "3b", 0, 0, 0.5], ["C", "6c", 0, 0, 0.3605]], "relaxed_in": "r²SCAN", "before_relaxation": {"source": "a calculated one, made by putting other elements into a structure from the Materials Project or the Crystallography Open Database and relaxing it with the learned potential PET-OMat", "space_group": "R-3m", "cell": {"a": 2.93, "c": 46.32}, "sites": [["V", "3a", 0, 0, 0], ["V", "6c", 0, 0, 0.1904], ["V", "6c", 0, 0, 0.2842], ["Zn", "6c", 0, 0, 0.0963], ["C", "3b", 0, 0, 0.5], ["C", "6c", 0, 0, 0.3601]]}}, "notes_on_the_results": {"notes": ["Through its 6 C, V1 shares edges with 12 V, and corners with 6 V (V–C–V 175°). Through their 3 C, V2 and V3 each share edges with 3 V, and corners with 9 V (V–C–V 93 to 180°). That count leaves out Zn.", "The V₂C in the mixture lies 9 meV per atom below a measured form, which is in space group Pbcn (COD 1533881).", "No lower state came from starting with parallel or opposed spins."]}, "run_times": {"relaxation_and_ground_state": ["The learned potential PET-OMat, first guess at the structure, which DFT may not use (10 atoms): 9 s on 4 vCPUs (Intel Xeon).", "r²SCAN single point, 18 runs: from 6 s (10 atoms, 100 k-points, spin-polarised) to 64 s (20 atoms, 196 k-points, spin-polarised, light settings) on 4 vCPUs, summing to 5.0 min.", "r²SCAN single point (20 atoms, 200 k-points, spin-polarised, light settings): 23 s on 16 vCPUs (Intel Xeon).", "r²SCAN relaxation (10 atoms, 338 k-points, 5 steps): 16 s on 4 vCPUs (Intel Xeon Platinum 8488C).", "r²SCAN single point with band energies (10 atoms, 392 k-points, bands at 196 k-points): 19 s on 4 vCPUs (Intel Xeon 6975P-C).", "Together these used 29 vCPU-minutes."]}}